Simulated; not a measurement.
{"formula": "NaAgCdSe2", "space_group": "P3m1", "property": "spin–orbit splittings at the band edges", "method": {"name": "r²SCAN with spin–orbit coupling", "program": "dft", "known_error": "In our tests on 11 semiconductors with no atom heavier than tellurium, r²SCAN's split-off energies were typically 5% under the measured ones (in Carrier and Wei, arXiv:cond-mat/0403409), while its gaps are usually too narrow, and its spin splittings have had only one test against measurement (Sakano et al., arXiv:1205.3005)."}, "notes": ["The bands, and so the gap, were made self-consistent with spin–orbit coupling, with no atom moved.", "The remaining notes are on the crystal's structure and ground state.", "r²SCAN+rVV10 puts Cu's and Ag's filled d levels too high, so such a compound's gap is typically 0.6 to 1.1 eV too narrow, and can close."], "caution": "Some of these results are doubtful; see the notes after them.", "structure": {"cell": {"a": 4.348, "c": 7.191}, "sites": [["Na", "1a", 0, 0, 0], ["Ag", "1b", "1/3", "2/3", 0.335], ["Cd", "1c", "2/3", "1/3", 0.5892], ["Se", "1b", "1/3", "2/3", 0.7402], ["Se", "1c", "2/3", "1/3", 0.2157]], "relaxed_in": "r²SCAN+rVV10", "starting_structure": "a calculated one, made by putting other elements into a structure from the Materials Project or the Crystallography Open Database and relaxing it with the learned potential PET-OMat"}, "values": {"r²SCAN_gap_without_the_coupling_eV": 0.31, "r²SCAN_gap_with_the_coupling_eV": 0.26, "valence_top_at": "Γ", "conduction_bottom_at": "Γ", "valence_spin_splitting_meV": 0, "valence_spin_splitting_coefficient_α_eV_Å": "under 0.05", "conduction_spin_splitting_meV": 0, "conduction_spin_splitting_coefficient_α_eV_Å": 0.1}, "ground_state": {"method": "r²SCAN+rVV10", "program": "dft", "energy_above_hull_meV_per_atom": 13, "magnetic_order": "none"}, "notes_on_the_results": {"notes": ["In so narrow a gap the coupling may have inverted the bands, which this calculation doesn't check.", "r²SCAN's gap with the coupling, 0.26 eV, is well under HSE06's with spin–orbit coupling, 0.70, which can make the spin splittings many times too large.", "Without the coupling, neither edge is a threefold level that lies clear of the other bands, so no split-off energy is given.", "Spins at the valence edge: the band's two branches lie within 1 meV of each other. Near Γ they have no splitting that is linear in k, or one with a coefficient under 0.05 eV Å. The fit gives about 0.017, which is too small to be resolved here.", "Spins at the conduction edge: the band's two branches lie within 1 meV of each other. Near Γ they part by 2αk, with a linear coefficient α of 0.10 eV Å across [0 0 1] and next to nothing along it. The spins circle round the point at right angles to k, in Rashba's pattern. Their component along any one axis makes up at most 50% of their squared length, with each direction of k weighted by its splitting squared. Rashba's pattern makes up 100% of the spins' squared length, with the same weights."]}, "run_times": {"this_property": ["r²SCAN single point, 2 runs (5 atoms): 8 s (108 k-points) and 18 s (450 k-points) on 4 vCPUs (Intel Xeon).", "r²SCAN single point with band energies, 2 runs (5 atoms, 240 k-points): 9 s (bands at 3 k-points) and 22 s (bands at 139 k-points) on 4 vCPUs (Intel Xeon).", "r²SCAN+SOC single point with band energies (5 atoms, 144 k-points, with a search for the band edges over many further k-points): 14 s on 16 vCPUs (Intel Xeon).", "Together these used 7.5 vCPU-minutes."]}}